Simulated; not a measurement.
{"formula": "Mg8Pd2Si", "space_group": "C2/m", "property": "Bader charges", "method": {"name": "r²SCAN, with Bader's analysis of the density", "program": "our DFT code", "known_error": "In our tests on over 100 crystals, our DFT code's and VASP's mean charges of an element differed by 0.01 e in the median, and by about 0.3 e at most, in perchlorates, where our DFT code's match a calculation with all the electrons."}, "notes": ["A Bader charge is not an oxidation state: in a salt it's usually smaller, and in an alloy it also counts how the atoms share the space.", "Our own script averages the atoms' charges, and gives any maximum of the density on a bond between two like atoms of a non-metal or metalloid to those atoms.", "Electrons between the atoms, as in an electride, count as an atom's unless the density has a maximum there."], "values": {"mean_charges_e": {"Mg": 1.44, "Pd": -4.15, "Si": -3.19}, "mean_basin_volumes_Å3": {"Mg": 7.7, "Pd": 51.2, "Si": 46.9}}, "structure": {"cell": {"a": 15.774, "b": 4.472, "c": 6.482, "beta": 112.6}, "sites": [["Mg", "4i", 0.1047, 0, 0.4456], ["Mg", "4i", 0.1701, 0, 0.9439], ["Mg", "4i", 0.3022, 0, 0.7122], ["Mg", "4i", 0.4766, 0, 0.2361], ["Pd", "4i", 0.3244, 0, 0.3223], ["Si", "2a", 0, 0, 0]], "relaxed_in": "r²SCAN", "starting_structure": "a calculated one from the Alexandria database"}, "ground_state": {"method": "r²SCAN", "program": "our DFT code", "energy_above_hull_meV_per_atom": 53, "magnetic_order": "none"}, "run_times": {"this_property": ["Our DFT code, r²SCAN single point with Bader charges (11 atoms, 450 k-points): 14 s on 16 vCPUs (AMD EPYC)."]}}